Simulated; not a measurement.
{"formula": "Pt3Ga", "space_group": "I4/mcm", "property": "surface energy and work function", "of": {"face": "(0 0 1)", "terminations": ["2 Pt, with PtGa at 1.98 Å beneath it as cut", "PtGa, with 2 Pt at 1.98 Å beneath it as cut"]}, "method": {"name": "r²SCAN on a slab", "program": "dft", "known_error": "In our r²SCAN tests, work functions were 0.2 eV too low on average and up to 0.7 (37 faces of 16 crystals), and five elements' mean surface energies within 21% of measurement; compounds' are untested."}, "notes": ["The surface stress is rough: in our test on one face of a metal, it went from 0.8 to 1.9 N/m with the mesh and the thickness.", "The cut breaks 26.5 Pt–Ga (2.55 to 3.02 Å) and 26.5 Pt–Pt (2.80 Å) bonds per nm², for the two new faces together.", "The slab's two sides differ, so its energy and stress are their means, and any pair of numbers is in the order of the terminations.", "The slab is bare and stoichiometric. A learned potential (PET-OMat) chose its cut and starting positions, from which r²SCAN relaxed it, with its middle held. A reconstruction may have been missed, and no other thickness was tried.", "The values leave out spin–orbit coupling.", "The remaining notes are on the crystal's structure and ground state.", "A measured crystal that otherwise matches it is reported with a distortion to a lower symmetry, which the calculated one lacks."], "structure": {"cell": {"a": 5.495, "c": 7.935}, "sites": [["Pt", "4a", 0, 0, 0.25], ["Pt", "8h", 0.2063, 0.7063, 0], ["Ga", "4b", 0, 0.5, 0.25]], "relaxed_in": "r²SCAN", "starting_structure": "a calculated one from the Materials Project", "slab": {"atoms": 24, "thickness_A": 11.9, "surface_cell": {"a": 5.49, "b": 5.49, "gamma": 90.0}}}, "values": {"mean_surface_energy_J_per_m2": 1.87, "work_function_eV": [5.28, 4.78], "mean_tensile_surface_stress_averaged_over_directions_N_per_m": 3.2, "outer_atoms_move_out_from_slab_middle_A": [{"Pt": -0.02}, {"Pt": -0.07, "Ga": -0.06}]}, "ground_state": {"method": "r²SCAN", "program": "dft", "energy_above_hull_meV_per_atom": 0, "magnetic_order": "none"}, "notes_on_the_results": {"notes": ["Another cut of this face gives 2.11 J/m²."]}, "run_times": {"this_property": ["The learned potential PET-OMat, first guess at the structure, which DFT may not use (8 atoms): 10 s on 4 vCPUs (AMD EPYC).", "The learned potential PET-OMat, screening and relaxations of candidate slabs, 3 runs (at most 112 atoms): from 30 s (1 face) to 3.5 min (12 faces) on 16 vCPUs (AMD EPYC), summing to 4.8 min.", "r²SCAN relaxation in a fixed cell, 5 runs (24 atoms, 49 k-points, cell with vacuum, 5 steps): 20 to 38 s each on 16 vCPUs, summing to 2.4 min.", "r²SCAN single point, 5 runs (24 atoms, 100 k-points, cell with vacuum): 34 to 74 s each on 16 vCPUs, summing to 4.7 min.", "r²SCAN single point, 3 runs (8 atoms): from 2.2 min (1,500 k-points) to 2.7 min (1,700 k-points) on 4 vCPUs (Intel Xeon), summing to 7.4 min.", "Together these used 3.7 vCPU-hours.", "These runs were for 5 cuts of its faces together."]}}